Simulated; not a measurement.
{"formula": "Sr2Mg4Zn3Ga", "space_group": "P-4m2", "property": "Bader charges", "method": {"name": "r²SCAN, with Bader's analysis of the density", "program": "our DFT code", "known_error": "In our tests on over 100 crystals, our DFT code's and VASP's mean charges of an element differed by 0.01 e in the median, and by about 0.3 e at most, in perchlorates, where our DFT code's match a calculation with all the electrons."}, "notes": ["Sites are numbered by element in the order of the structure's list, and are given only where an element's atoms differ by 0.05 e or more.", "A Bader charge is not an oxidation state: in a salt it's usually smaller, and in an alloy it also counts how the atoms share the space.", "Our own script averages the atoms' charges, and gives any maximum of the density on a bond between two like atoms of a non-metal or metalloid to those atoms.", "Electrons between the atoms, as in an electride, count as an atom's unless the density has a maximum there."], "values": {"mean_charges_e": {"Sr": 1.34, "Mg": 1.24, "Zn": -1.98, "Ga": -1.73}, "charges_of_unlike_sites_e": {"Mg1": 1.21, "Mg2": 1.21, "Mg3": 1.28, "Zn1": -1.35, "Zn2": -2.29}, "mean_basin_volumes_Å3": {"Sr": 21.9, "Mg": 10.2, "Zn": 40.7, "Ga": 37.0}}, "structure": {"cell": {"a": 4.658, "c": 11.246}, "sites": [["Sr", "2g", 0, 0.5, 0.2598], ["Mg", "1a", 0, 0, 0], ["Mg", "1b", 0.5, 0.5, 0], ["Mg", "2g", 0, 0.5, 0.6256], ["Zn", "1c", 0.5, 0.5, 0.5], ["Zn", "2g", 0, 0.5, 0.8655], ["Ga", "1d", 0, 0, 0.5]], "relaxed_in": "r²SCAN", "starting_structure": "a calculated one from the Alexandria database"}, "ground_state": {"method": "r²SCAN", "program": "our DFT code", "energy_above_hull_meV_per_atom": 80, "magnetic_order": "none"}, "run_times": {"this_property": ["Our DFT code, r²SCAN single point with Bader charges (10 atoms, 384 k-points): 35 s on 4 vCPUs (AMD EPYC)."]}}